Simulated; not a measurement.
{"film": "amorphous In–Ga oxide (In:Ga = 1:5)", "defect": "an oxygen vacancy", "method": "Plane-wave PAW DFT in VASP 6.6.1, with the potentials In_d, Ga_d_GW, Zn, O and H, at 450 eV, in a periodic amorphous cell of about 72 metal atoms, made self-consistent at the one k-point (¼, ¼, ¼). Each run begins with a rough one in PBEsol, which in a charged cell gives a BRMIX warning, as it starts from neutral atoms. Every run is a single point at a structure that r²SCAN relaxed in our DFT code, in a cell that a learned potential had quenched. A defect's structure is a minimum from a search about one site. It needn't be the lowest there, nor its charge the stable one. The cell has one defect for about 100 O, and a uniform background cancels any charge. Its O are matched to the perfect film's by the least movement, which also names any vacant site, and a distance from the defect is from the nearest of that site and its H. r²SCAN and LAK are meta-GGAs, and HSE06 is a screened hybrid. A quadrupole coupling, as NMR sees it, is C_Q = eQV_zz/h, where V_zz is the largest principal value in size of the electric field gradient at the nucleus, with the atoms at rest and no spin. η is that tensor's asymmetry, from 0 to 1, and near 1 the sign of C_Q means little. Q is 2.85783 for ²H, −25.58 for ¹⁷O, 772 for ¹¹⁵In, 107 for ⁷¹Ga and 122 for ⁶⁷Zn, in mb (Pyykkö, Mol. Phys. 116, 1328, 2018), the last good to 8%. The cores are frozen, so their polarisation is left out. The atoms described are any H, any hydroxyl's O, the nearest metal to any H on metal and, where electrons are trapped, the nearby metal or pair of metals whose spheres gain most s electrons in r²SCAN. Beside an H, those must also match the metals that hold the electrons in our DFT code. If that leaves no O or no metal, the most changed one is added, which is that within 4 Å whose 1s level the defect moves most, up or down. In, Ga and Zn count as bonded to O within 2.65, 2.35 and 2.5 Å, and to H within 2.45, 2.2 and 2.25, and H to O within 1.3.", "film's_making": "The film is modelled by 8 cubic, periodic and stoichiometric cells of 180 atoms, with no surface and no hydrogen of their own. A learned potential cooled each from a melt, at 10 K/ps from 1,900 to 700 K, at no pressure. r²SCAN relaxed the cells to zero pressure, though a cube keeps a shear stress of about 1 GPa, and aged them: it put a vacancy (neutral, and +2) or a proton at each O, or a hydride beside each metal atom, relaxed, undid that and relaxed again, and kept any form that was over 0.04 eV lower with no O–O or metal–metal bond. A wider search can still find lower ones. A sputtered or ALD film isn't made so, and its structure may differ.", "known_errors": "Against PySCF's r²SCAN with all electrons in 11 small molecules, the gradients at In, Ga and Zn were on average 10 to 12% too small with the usual potentials, and 2 to 4% with semicore ones, which free the next s and p shells. With either they were about 4% too small at O, and 3% too large at H. In four cells of amorphous InGaZnO₄, semicore potentials raised In's by 10%, Ga's by 9% and Zn's by 4%. No value here is corrected for that. In five defects' cells with the usual potentials, a cutoff of 600 eV or four k-points moved an element's in r²SCAN by under 1% on average. No larger cell was tried, and no second code has repeated a film.", "lab_check": "Against seven measured couplings of Zn, Ga and O in crystalline oxides and hydroxides, r²SCAN's median miss was 20%, which misses our bar of 15%, LAK's 20% and HSE06's 18%. r²SCAN's were 20 to 26% too small at three Ga, 43% at the one Zn, and up to 17% too large at three O. With semicore potentials, which we tried afterwards, its median miss was 18%. We found none at In or H, or in a film.", "series": "Quadrupole couplings: oxygen vacancies in amorphous In–Ga oxide (In:Ga = 1:5)", "cell": {"name": "cell 8, site 131, from a later search", "atoms_with_no_defect": "In12 Ga60 O108", "side_Å": 12.98, "film's_density_g/cm³": 5.5}, "charge": "+2", "metals_about_the_vacant_site_in_the_perfect_film": "Ga2", "atoms_within_4_Å_of_the_defect_or_described_below,_by_their_numbers_in_this_cell,_xyz_in_Å": "the vacant site: 0.00 0.00 0.00; O 145: -0.66 -1.28 0.61; Ga 27: 2.35 0.23 -1.35; Ga 48: -1.45 -0.93 2.13; O 96: -1.86 0.90 1.87; Ga 55: -1.27 -2.55 -0.45; Ga 40: -2.39 1.60 0.19; O 122: 1.59 1.86 -1.63; O 142: -0.36 -2.19 -1.98; O 77: 2.98 -0.17 0.26; O 104: -1.21 2.85 -0.32; Ga 30: 0.34 3.12 -1.20; O 85: -3.32 0.22 -0.59; O 152: 2.20 -1.18 -2.48; O 165: 2.01 -3.00 -0.19; Ga 54: 1.43 -2.74 -1.95", "about_this_form": ["The film doesn't go back once this defect is undone, so its changes include a lasting rearrangement."], "nuclei": [{"nucleus": "¹⁷O of atom 145", "is": "the most changed O within 4 Å", "neighbours_(and_how_many_O_each_metal_has)": "Ga at 1.75 Å (4 O), Ga at 1.76 Å (4 O)", "from_the_defect_Å": 1.56, "in_the_perfect_film": "Ga at 1.83 Å (4 O), Ga at 1.87 Å (4 O), Ga at 1.87 Å (4 O)", "moved_from_there_Å": 1.14, "in_the_perfect_film_in_r²SCAN": {"C_Q_MHz": 5.56, "η": 0.45}, "C_Q_MHz": {"r²SCAN": 4.94, "LAK": 4.61, "HSE06": 5.13}, "η": {"r²SCAN": 0.59, "LAK": 0.55, "HSE06": 0.62}}, {"nucleus": "⁷¹Ga of atom 55", "is": "the most changed metal within 4 Å", "neighbours": "O at 1.76, 1.82, 1.85 and 1.88 Å; nearest metal Ga at 3.05 Å", "from_the_defect_Å": 2.88, "in_the_perfect_film": "O at 1.86, 1.87, 1.91 and 1.92 Å; nearest metal Ga at 2.93 Å", "moved_from_there_Å": 1.05, "in_the_perfect_film_in_r²SCAN": {"C_Q_MHz": -11.6, "η": 0.53}, "C_Q_MHz": {"r²SCAN": -17.7, "LAK": -17.6, "HSE06": -18.5}, "η": {"r²SCAN": 0.99, "LAK": 0.99, "HSE06": 0.97}}], "other_atoms_within_4_Å": {"columns": "the atom (and its neighbours), its distance from the defect in Å, C_Q in MHz in the perfect film in r²SCAN, the same here in r²SCAN, LAK and HSE06, and η here in r²SCAN", "rows": ["Ga 27 (4 O) 2.72 15.2 27.1 27.2 28.0 0.27", "Ga 48 (4 O) 2.74 -26.8 -31.7 -31.7 -33.2 0.91", "O 96 (Ga3) 2.79 5.05 5.90 5.45 6.09 0.53", "Ga 40 (4 O) 2.88 -19.3 -24.0 -24.1 -25.3 0.54", "O 122 (Ga3) 2.94 5.87 5.69 5.37 5.85 0.59", "O 142 (Ga3) 2.98 6.41 5.74 5.29 5.94 0.28", "O 77 (InGa2) 2.99 4.93 4.00 3.65 4.17 0.51", "O 104 (Ga2) 3.11 -6.23 -6.31 -5.84 -6.58 0.55", "Ga 30 (4 O) 3.36 19.2 16.7 16.7 -17.5 0.99", "O 85 (In2Ga, was InGa2) 3.38 5.42 3.79 3.57 3.89 0.93", "O 152 (Ga3) 3.52 6.19 4.97 4.63 5.16 0.08", "O 165 (InGa2) 3.62 5.98 6.05 5.65 6.27 0.40", "Ga 54 (4 O) 3.65 -15.3 -11.9 -11.8 -12.3 0.64"]}, "run_times": ["r²SCAN ground state, with core levels and field gradients, in VASP, 2 runs (179 to 180 atoms): 312 to 735 s each on 16 vCPUs (AMD EPYC, Intel Xeon).", "LAK ground state, with core levels and field gradients, in VASP (179 atoms): 624 s on 16 vCPUs (Intel Xeon).", "HSE06 ground state, with core levels and field gradients, in VASP (179 atoms): 4,108 s on 16 vCPUs (Intel Xeon)."]}